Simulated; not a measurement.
{"formula": "TiNi2Ru", "space_group": "P4/mmm", "property": "plasma frequency and Fermi velocity", "method": {"name": "r²SCAN", "program": "The DFT code and BoltzTraP2 26.3.1", "known_error": "In our tests on 28 metals, its plasma frequencies missed the measured ones by 13% in the median and were mostly too high, most of all in the magnets Fe and FeSn, at 1.7 and 2.6 times the measured."}, "notes": ["BoltzTraP2 interpolated the bands from 360 irreducible k-points. The sums over the Fermi surface are at 300 K, without spin–orbit coupling. The plasma frequency is Drude's, unscreened. All electrons are taken to have one mean free path λ, which isn't calculated. Correlations that make electrons heavier are left out.", "These are the figures of the magnetic order that is given, and can change much with that order.", "The remaining notes are on the crystal's structure and ground state.", "r²SCAN can give a metal moments that are too large, or that the real one lacks, and can choose the wrong order."], "caution": "The crystal's structure or ground state is in some doubt; see the notes after the results.", "structure": {"cell": {"a": 3.614, "c": 3.788}, "sites": [["Ti", "1a", 0, 0, 0], ["Ni", "2e", 0, 0.5, 0.5], ["Ru", "1c", 0.5, 0.5, 0]], "relaxed_in": "r²SCAN", "starting_structure": "a calculated one from the Alexandria database"}, "values": {"plasma_frequency_eV": 4.48, "rms_fermi_velocity_1e5_m_per_s": 3.82, "resistivity_times_mean_free_path_1e-16_ohm_m2": 10.2, "lowest_plasma_frequency_eV": 4.31, "highest_plasma_frequency_eV": 4.78, "resistivity_times_mean_free_path_along_best_axis_1e-16_ohm_m2": 9.17, "resistivity_times_mean_free_path_along_worst_axis_1e-16_ohm_m2": 10.8, "spin_polarisation_of_current_percent": -16}, "ground_state": {"method": "r²SCAN", "program": "dft", "energy_above_hull_meV_per_atom": 70, "magnetic_order": "ferromagnetic"}, "notes_on_the_results": {"notes": ["The plasma frequency is 4.31 eV in the ab plane and 4.78 along c, with a root mean square of 4.48.", "The resistivity times λ is 10.8 × 10⁻¹⁶ Ω m² in the ab plane and 9.17 along c, with a harmonic mean of 10.2.", "The mean plasma frequency is 2.90 eV for the majority spin and 3.41 eV for the minority spin, which add in squares. In these sums the two spins have 0.23 and 0.43 states per eV and atom, with root-mean-square velocities of 4.21 and 3.60 × 10⁵ m/s. With one relaxation time, the current's spin polarisation is 16%, in favour of the minority spin.", "The remaining notes are on the crystal's structure and ground state.", "The ground state leaves out spin–orbit coupling, which is strong on Ru, and can change or remove the moments, and with them the order and any gap."]}, "run_times": {"this_property": ["r²SCAN single point with band energies (4 atoms, 4,056 k-points, bands at 147 k-points, spin-polarised): 39 s on 4 vCPUs (Intel Xeon).", "r²SCAN single point with band energies, 2 runs (4 atoms, 4,056 k-points, spin-polarised): 11 s (bands at 360 k-points) and 22 s (bands at 320 k-points) on 16 vCPUs (Intel Xeon).", "BoltzTraP2, band interpolation and Boltzmann transport, 2 runs (4 atoms, 9 bands): 10 s (360 irreducible k-points) and 11 s (147 irreducible k-points) on 4 vCPUs (AMD EPYC).", "Together these used 13 vCPU-minutes."]}}